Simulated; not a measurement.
{"material": "amorphous SiO₂/largely crystalline HfO₂ with an oxide layer of 75% W and 25% Ce", "family": "dipole layers between amorphous silica and largely crystalline hafnia", "design": {"dopant": "W", "codopant": "Ce", "share": 25}, "added_cations_1e14_per_cm2": {"Ce": 1.81, "W": 5.44}, "method": "Learned potentials made this structure. NEP89 quenched the two films, and PET-MAD relaxed them, and then, with every mass set to 25 u, melted the middle of the stack at 5000 K, held it at 3200 K for 4.5 ps, cooled it to 1400 K in 9 ps and then to 100 K, and relaxed it. r²SCAN at 500 eV (PAW, Γ point, dipole correction) then relaxed it for up to 12 steps, towards 0.12 eV/Å. Atoms tagged 0 stayed where the potentials put them, and those tagged 2 moved as one body. The undoped stacks' and crystalline oxides' values were calculated beforehand in the DFT code, with the same PAW files. A threshold shift is the vacuum step of a blank, which is the same stack with a layer of HfO₂, less this stack's.", "check_against_measurements": "This method missed its check: for six elements, differences between mean shifts were 0.32 V off, where 0.25 was allowed and predicting no change gives 0.44. That supports a large change's direction, and not its size. The other quantities are unchecked. No measured shift was compared for Ce. No measured shift was compared for W.", "limits": "There is no silicon channel, gate metal or fixed charge, and the layer was put at the interface by hand. The potentials have no explicit long-range electrostatics. PET-MAD's energies favour large dipoles more than r²SCAN's do, so it probably exaggerates differences between layers. The slab's free faces can set its gap. The melt's height is fixed by an assumed volume for each oxide, which the added thickness mostly repeats.", "note": "This is one small glass. Its step scatters from glass to glass by 0.6 to 1.2 V, depending on the layer, so only the mean of many is a prediction. A state's shares are as the DFT code divides it among the atoms, and another division would give other shares.", "zero_of_the_shifts": "The blank only adds HfO₂ to HfO₂, which should shift nothing, yet its vacuum step lies 0.26 ± 0.05 V from that of the stack with no layer, for an unknown cause. So the zero of these shifts is unsure by about that much, and those from the blank were mostly more negative than the measured ones.", "threshold_shift_of_all_cells_V": {"mean": -0.38, "standard_error": 0.066, "cells": 123, "mean_from_the_stack_with_no_layer": -0.108}, "r2SCAN": {"vacuum_step_hafnia_less_silica_eV": -1.919, "slab_gap_eV": 1.957, "highest_filled_state_shares": {"O": 0.95, "Si": 0.0, "Hf": 0.04, "Ce": 0.01, "W": 0.01}, "lowest_empty_state_shares": {"O": 0.04, "Si": 0.0, "Hf": 0.0, "Ce": 0.95, "W": 0.0}, "threshold_shift_V": 0.244, "largest_force_left_eV_per_angstrom": 0.103, "dopants": {"Ce": {"effective_coordination_number": 5.26, "oxygen_bond_angstrom": 2.218, "share_of_its_oxygens_on_Si": 0.17, "share_of_its_oxygens_on_Hf": 0.42}, "W": {"effective_coordination_number": 4.49, "oxygen_bond_angstrom": 1.823, "share_of_its_oxygens_on_Si": 0.37, "share_of_its_oxygens_on_Hf": 0.22}}, "Si_O_Si_bridges": 41, "oxygens_on_one_Si": 14, "O_O_bonds": 0}, "structure_from_the_learned_potentials": {"cell_angstrom": [10.5, 10.5, 31.0], "elements": "O O O Si O O O Si Si Si O O O O Si O O O O O O O O O O Si Si O O O Si Si O Si O O Si O O O Si Si Si O Si O O Si O O O O O O O O Si O Si O O Si Si O Si O Si Si O Si O O O Hf O O Hf O O Hf O O O Hf O O Hf Hf Hf O O Hf Hf O O O Hf Hf O O O O O O O Hf O Hf Hf Hf O O O O O O O Hf O O Hf O O Hf O Hf O O O Hf Hf O Hf O O O O O O O O Hf Hf O Ce O W O O O W O O W O O O O O O W O W O O O O O W O O O Ce O", "tags": "100111011010110110000010100110101110001000001010011100100010110000110111221221111112122221112211212222122111121212221111221121111111212112222121111111111111111111111111111111", "positions_angstrom": [[6.523, 9.015, 12.496], [8.244, 7.063, 5.42], [1.873, 1.411, 7.239], [3.41, 4.062, 12.386], [0.545, 6.69, 12.178], [2.376, 6.194, 10.371], [1.326, 9.439, 7.508], [6.854, 6.288, 11.076], [9.693, 2.658, 9.853], [7.905, 9.722, 8.715], [6.453, 1.036, 12.05], [9.821, 8.393, 6.698], [5.895, 7.477, 10.554], [2.15, 3.102, 12.877], [4.308, 3.884, 6.628], [2.609, 0.232, 12.406], [5.941, 2.906, 10.15], [9.495, 9.501, 9.045], [7.973, 9.884, 5.504], [5.726, 4.216, 5.905], [7.394, 2.097, 5.772], [3.8, 10.243, 7.733], [0.072, 1.95, 13.732], [7.485, 3.846, 7.821], [7.3, 5.662, 9.653], [7.238, 3.66, 6.209], [0.405, 1.994, 6.988], [0.265, 2.563, 11.088], [8.281, 6.787, 11.797], [1.698, 5.361, 7.975], [4.455, 5.496, 16.333], [2.68, 9.256, 8.356], [3.615, 3.884, 10.796], [2.996, 9.595, 11.349], [8.357, 1.89, 10.359], [7.784, 0.582, 7.834], [1.443, 4.853, 6.444], [3.001, 4.612, 5.934], [7.426, 3.345, 12.346], [8.394, 4.509, 5.43], [8.338, 4.94, 8.679], [3.43, 1.327, 7.629], [1.965, 6.646, 8.914], [0.536, 7.417, 8.971], [5.963, 9.012, 10.973], [4.382, 4.26, 8.232], [9.413, 4.241, 9.671], [0.031, 8.687, 8.101], [7.431, 8.528, 7.677], [2.252, 9.651, 9.894], [3.703, 6.898, 16.339], [4.544, 9.72, 10.9], [0.649, 3.451, 6.352], [0.347, 5.81, 5.641], [6.996, 9.791, 10.006], [4.195, 2.248, 6.541], [9.213, 5.822, 5.956], [9.158, 5.789, 7.583], [7.019, 2.305, 11.2], [9.852, 1.128, 6.108], [4.693, 3.535, 13.199], [0.547, 3.067, 12.599], [8.248, 0.815, 6.281], [3.086, 7.684, 8.295], [8.273, 8.459, 6.261], [10.147, 2.132, 8.384], [2.142, 6.683, 11.89], [4.472, 3.286, 9.571], [3.798, 1.894, 9.101], [6.819, 10.437, 13.175], [2.733, 8.161, 12.081], [7.171, 7.145, 19.224], [9.276, 1.088, 23.304], [5.353, 9.924, 24.005], [9.344, 6.249, 20.648], [4.079, 2.782, 25.203], [5.552, 6.245, 23.692], [9.049, 9.804, 21.608], [9.261, 8.671, 19.262], [0.784, 6.187, 19.641], [7.972, 5.759, 17.075], [2.122, 6.304, 22.224], [7.919, 2.346, 20.68], [2.972, 7.807, 24.949], [4.382, 7.976, 19.358], [1.184, 4.458, 23.51], [5.446, 2.712, 23.662], [7.906, 1.045, 24.841], [0.514, 6.454, 23.492], [8.18, 8.506, 16.738], [9.545, 3.965, 18.821], [2.905, 0.792, 21.416], [2.732, 4.461, 24.812], [3.533, 9.762, 25.398], [9.132, 3.929, 22.909], [7.27, 7.073, 22.622], [0.114, 2.656, 23.769], [0.935, 9.797, 19.437], [6.151, 8.193, 24.494], [7.001, 6.032, 25.19], [3.938, 4.365, 23.167], [6.466, 4.43, 23.285], [1.314, 7.963, 20.367], [8.866, 9.566, 24.803], [1.278, 8.402, 24.04], [5.14, 10.005, 19.665], [4.123, 9.541, 21.505], [3.394, 8.663, 17.116], [8.947, 4.216, 20.828], [8.127, 7.666, 24.364], [10.263, 6.618, 17.937], [9.275, 2.715, 25.322], [2.129, 2.56, 21.833], [1.601, 2.791, 25.375], [1.702, 6.216, 25.253], [1.256, 0.799, 23.834], [0.611, 4.512, 20.782], [3.334, 7.661, 21.203], [4.92, 6.399, 21.542], [7.102, 3.008, 17.672], [10.363, 9.895, 23.241], [4.006, 7.835, 23.291], [4.93, 1.383, 20.725], [2.717, 4.415, 21.344], [6.29, 0.102, 25.58], [5.406, 5.903, 19.634], [2.787, 0.193, 19.494], [6.7, 0.784, 18.863], [8.484, 10.46, 13.407], [8.27, 7.974, 21.094], [5.997, 2.744, 19.649], [1.602, 8.917, 17.791], [8.038, 4.358, 24.688], [4.609, 2.274, 18.086], [6.569, 0.984, 23.276], [9.633, 7.853, 22.852], [2.8, 5.886, 19.796], [6.8, 2.797, 25.171], [9.431, 6.091, 24.7], [3.956, 0.986, 23.327], [4.157, 6.073, 25.211], [8.33, 0.47, 20.091], [2.831, 1.181, 24.973], [1.184, 10.237, 21.551], [2.606, 0.743, 14.512], [3.181, 9.545, 15.355], [9.575, 0.682, 14.661], [7.035, 4.63, 20.044], [10.036, 0.697, 19.21], [2.22, 3.4, 18.678], [8.578, 7.432, 17.995], [4.553, 4.03, 20.341], [10.296, 4.412, 13.03], [3.028, 2.804, 17.269], [9.69, 7.173, 14.398], [5.178, 5.283, 17.759], [0.336, 10.077, 15.047], [5.462, 5.307, 15.066], [6.129, 0.068, 14.589], [8.582, 0.933, 16.07], [8.533, 4.059, 17.348], [4.924, 9.906, 17.587], [6.402, 4.269, 13.763], [2.932, 5.57, 12.766], [6.033, 5.472, 12.163], [6.749, 2.936, 14.874], [1.793, 1.731, 16.54], [6.829, 9.384, 20.576], [9.46, 6.13, 13.085], [9.48, 3.544, 16.022], [7.978, 5.266, 13.948], [4.19, 1.769, 15.621], [6.039, 1.103, 16.456], [3.293, 4.305, 16.228]]}, "structure_after_r2SCAN": {"cell_angstrom": [10.5, 10.5, 31.0], "elements": "O O O Si O O O Si Si Si O O O O Si O O O O O O O O O O Si Si O O O Si Si O Si O O Si O O O Si Si Si O Si O O Si O O O O O O O O Si O Si O O Si Si O Si O Si Si O Si O O O Hf O O Hf O O Hf O O O Hf O O Hf Hf Hf O O Hf Hf O O O Hf Hf O O O O O O O Hf O Hf Hf Hf O O O O O O O Hf O O Hf O O Hf O Hf O O O Hf Hf O Hf O O O O O O O O Hf Hf O Ce O W O O O W O O W O O O O O O W O W O O O O O W O O O Ce O", "tags": "100111011010110110000010100110101110001000001010011100100010110000110111221221111112122221112211212222122111121212221111221121111111212112222121111111111111111111111111111111", "positions_angstrom": [[6.54, 9.08, 12.514], [8.244, 7.063, 5.42], [1.873, 1.411, 7.239], [3.48, 4.152, 12.356], [0.652, 6.87, 12.123], [2.423, 6.213, 10.361], [1.326, 9.439, 7.508], [6.898, 6.421, 10.99], [9.74, 2.687, 9.841], [7.905, 9.722, 8.715], [6.608, 1.102, 12.098], [9.821, 8.393, 6.698], [5.919, 7.602, 10.499], [2.21, 3.202, 12.855], [4.308, 3.884, 6.628], [2.642, 0.31, 12.429], [5.967, 2.851, 10.103], [9.495, 9.501, 9.045], [7.973, 9.884, 5.504], [5.726, 4.216, 5.905], [7.394, 2.097, 5.772], [3.8, 10.243, 7.733], [0.079, 2.061, 13.615], [7.485, 3.846, 7.821], [7.287, 5.71, 9.603], [7.238, 3.66, 6.209], [0.405, 1.994, 6.988], [0.372, 2.617, 11.02], [8.35, 6.917, 11.666], [1.698, 5.361, 7.975], [4.736, 5.802, 16.242], [2.68, 9.256, 8.356], [3.679, 3.927, 10.776], [3.05, 9.697, 11.35], [8.431, 1.896, 10.364], [7.784, 0.582, 7.834], [1.443, 4.853, 6.444], [3.001, 4.612, 5.934], [7.451, 3.499, 12.188], [8.394, 4.509, 5.43], [8.338, 4.94, 8.679], [3.43, 1.327, 7.629], [1.965, 6.646, 8.914], [0.536, 7.417, 8.971], [5.986, 9.12, 10.988], [4.382, 4.26, 8.232], [9.408, 4.262, 9.678], [0.031, 8.687, 8.101], [7.431, 8.528, 7.677], [2.288, 9.678, 9.901], [4.096, 7.258, 16.203], [4.597, 9.882, 10.908], [0.649, 3.451, 6.352], [0.347, 5.81, 5.641], [7.042, 9.867, 10.028], [4.195, 2.248, 6.541], [9.213, 5.822, 5.956], [9.158, 5.789, 7.583], [7.081, 2.335, 11.156], [9.852, 1.128, 6.108], [4.772, 3.635, 13.158], [0.614, 3.176, 12.514], [8.248, 0.815, 6.281], [3.086, 7.684, 8.295], [8.273, 8.459, 6.261], [10.147, 2.132, 8.384], [2.247, 6.779, 11.858], [4.5, 3.274, 9.554], [3.798, 1.894, 9.101], [6.993, 10.468, 13.184], [2.896, 8.228, 12.044], [7.62, 7.751, 18.921], [9.842, 1.616, 23.006], [5.918, 10.453, 23.706], [9.789, 6.8, 20.222], [4.644, 3.31, 24.904], [6.117, 6.773, 23.394], [9.666, 10.327, 21.272], [9.746, 9.214, 18.933], [1.289, 6.817, 19.323], [8.386, 6.267, 16.868], [2.757, 6.796, 22.022], [8.421, 2.902, 20.419], [3.538, 8.336, 24.65], [4.876, 8.469, 19.091], [1.75, 4.986, 23.211], [6.011, 3.24, 23.364], [8.472, 1.573, 24.542], [1.08, 6.982, 23.194], [8.698, 8.988, 16.378], [10.074, 4.429, 18.547], [3.431, 1.379, 21.111], [3.298, 4.989, 24.513], [4.099, 10.291, 25.099], [9.689, 4.461, 22.606], [7.839, 7.583, 22.325], [0.679, 3.184, 23.471], [1.397, 10.326, 19.265], [6.717, 8.722, 24.195], [7.566, 6.561, 24.891], [4.504, 4.893, 22.868], [7.032, 4.959, 22.987], [1.743, 8.477, 20.29], [9.432, 10.094, 24.504], [1.843, 8.931, 23.741], [5.695, 10.501, 19.462], [4.566, 10.078, 21.195], [3.883, 8.994, 17.062], [9.472, 4.775, 20.52], [8.693, 8.195, 24.065], [10.718, 7.134, 17.592], [9.84, 3.243, 25.023], [2.578, 3.094, 21.631], [2.167, 3.319, 25.076], [2.268, 6.745, 24.955], [1.822, 1.327, 23.535], [1.106, 5.182, 20.531], [3.845, 8.169, 20.96], [5.486, 6.959, 21.247], [7.573, 3.487, 17.429], [10.929, 10.423, 22.942], [4.571, 8.363, 22.992], [5.44, 1.897, 20.467], [3.205, 4.928, 21.048], [6.855, 0.63, 25.281], [5.972, 6.446, 19.376], [3.197, 0.813, 19.181], [7.204, 1.266, 18.628], [8.66, 10.38, 13.37], [8.819, 8.515, 20.807], [6.489, 3.293, 19.386], [2.113, 9.134, 17.804], [8.604, 4.887, 24.389], [5.09, 2.725, 17.916], [7.135, 1.512, 22.977], [10.186, 8.378, 22.55], [3.277, 6.44, 19.532], [7.365, 3.326, 24.872], [9.996, 6.619, 24.401], [4.521, 1.514, 23.028], [4.723, 6.601, 24.913], [8.84, 1.035, 19.847], [3.397, 1.71, 24.674], [1.732, 10.799, 21.278], [2.826, 1.058, 14.498], [3.527, 9.922, 15.329], [9.779, 0.709, 14.558], [7.577, 5.176, 19.717], [10.528, 1.244, 18.956], [2.779, 3.733, 18.788], [9.065, 7.949, 17.688], [5.104, 4.562, 20.145], [10.377, 4.549, 12.842], [3.371, 3.115, 17.259], [9.744, 7.332, 14.267], [5.601, 5.655, 17.587], [0.666, 10.293, 15.036], [5.626, 5.476, 14.926], [6.378, 0.21, 14.619], [8.9, 1.274, 15.936], [8.981, 4.567, 17.121], [5.365, 10.361, 17.431], [6.512, 4.427, 13.624], [3.01, 5.657, 12.746], [6.084, 5.635, 12.11], [6.936, 3.081, 14.712], [2.049, 2.106, 16.595], [7.354, 9.924, 20.422], [9.549, 6.288, 12.949], [9.859, 4.054, 15.752], [8.094, 5.395, 13.81], [4.368, 2.129, 15.613], [6.383, 1.515, 16.316], [3.51, 4.676, 16.282]]}, "run_times": ["melt and quench of 2 cells with the learned potential PET-MAD, 64 runs (174 atoms): 2,205 to 5,605 s each on 4 vCPUs (AMD EPYC, Intel Xeon).", "r²SCAN relaxation, 128 runs (174 atoms): 479 to 16,549 s each on 16 vCPUs (AMD EPYC, Intel Xeon).", "HSE06 single point, 4 runs (174 atoms): 662 to 1,140 s each on 16 vCPUs (AMD EPYC, Intel Xeon)."]}